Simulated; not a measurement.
{"formula": "Ni0.125Zn0.875WO4", "space_group": "P2/c", "property": "random alloy", "of": {"alloy": "Ni1-xZnxWO4", "x": 0.875}, "method": {"name": "r²SCAN+U (U = 2.4 eV on Ni and 3 eV on W) on a special quasirandom cell of 96 atoms, at 0 K and without the entropy of mixing; the gap is HSE06's without spin–orbit coupling, from that cell's highest filled level to its lowest empty one", "program": "The DFT code, and icet 4.0 for the arrangement", "known_error": "In our tests on 44 magnetic insulators of 3d metals, HSE06 missed the measured gap, mostly an edge of absorption, by 0.7 eV on average, and was usually too wide."}, "notes": ["The gap is that of one small arrangement, whose outermost levels may lie on a few atoms, so it can differ in a larger cell.", "In our tests two codes' mixing energies differed by up to 1.3 meV per atom, which here would be 0.07 eV in the interaction parameter.", "r²SCAN+U can choose the wrong magnetic order for an end member, or give one to a crystal that really has none.", "The cell holds only 2 Ni atoms, so it is a rough stand-in for a random alloy.", "The distances are means over each shared site's 6 nearest atoms.", "The formation energy is relative to Ni's fitted energy, hcp Zn, W's fitted energy and O₂'s fitted energy."], "structure": {"cell": {"a": 4.668, "b": 5.711, "c": 4.921, "beta": 90.53}, "sites": [[{"Ni": 0.125, "Zn": 0.875}, "2e", 0, 0.1759, 0.25], ["W", "2f", 0.5, 0.6823, 0.25], ["O", "4g", 0.2433, 0.1239, 0.597], ["O", "4g", 0.2833, 0.3936, 0.0645]], "relaxed_in": "r²SCAN+U", "starting_structure": "one between the relaxed NiWO4 and ZnWO4, both begun in the structure of NiWO4, which is a measured one from the Crystallography Open Database"}, "values": {"band_gap_eV": 4.31, "mixing_energy_meV_per_atom": 0.2, "interaction_parameter_eV_per_shared_site": 0.013, "formation_energy_eV_per_atom": -2.07, "net_spin_moment_μB_per_atom": 0.0, "mean_sizes_of_spin_moments_in_atomic_spheres_μB": {"Ni": 1.71}, "density_g_per_cm3": 7.91, "volume_Å3_per_atom": 10.93, "volume_above_vegards_law_percent": 0.0, "mean_nearest_neighbour_distances_Å": {"Ni–O": 2.07, "Zn–O": 2.1}}, "ground_state": {"method": "r²SCAN+U", "program": "dft", "energy_above_hull_meV_per_atom": 0}, "notes_on_the_results": {"notes": ["The cell's spins were started in the antiferromagnetic order that was found for NiWO4. No other start was tried, so a lower state may exist, and a real alloy's spins may be disordered. The mixing energy is taken from each end member's own lowest state, which for ZnWO4 has no moments.", "The structure is the supercell's average, in NiWO4's symmetry, and the atoms lie up to 0.10 Å from its sites. A learned potential took the relaxation's first steps, and DFT finished it."]}, "run_times": {"this_property": ["r²SCAN+U single point, 15 runs: from 8 s (12 atoms, 72 k-points, light settings) to 84 s (24 atoms, 150 k-points, spin-polarised) on 4 vCPUs, summing to 5.2 min.", "r²SCAN+U single point, 6 runs (24 atoms, spin-polarised, light settings): from 7 s (36 k-points) to 10 s (45 k-points) on 16 vCPUs (AMD EPYC), summing to 53 s.", "r²SCAN+U relaxation (12 atoms, 72 k-points, spin-polarised, 7 steps): 41 s on 4 vCPUs (Intel Xeon Platinum 8488C).", "r²SCAN+U single point with band energies, 3 runs (24 atoms, spin-polarised): from 61 s (150 k-points, bands at 26 k-points) to 69 s (24 k-points, bands at 15 k-points) on 4 vCPUs, summing to 3.3 min.", "r²SCAN+U+SOC single point with band energies (24 atoms, 24 k-points, bands at 15 k-points): 99 s on 16 vCPUs (AMD EPYC).", "The learned potential PET-MAD, first guess at the structure, which DFT may not use (12 atoms): 12 s on 4 vCPUs (AMD EPYC).", "r²SCAN+U single point, 2 runs (12 atoms): 13 s (72 k-points, spin-polarised) and 15 s (300 k-points) on 4 vCPUs (AMD EPYC).", "r²SCAN+U single point (96 atoms, 4×4×4 k-mesh, spin-polarised): 5.8 min on 16 vCPUs (AMD EPYC).", "r²SCAN+U relaxation (12 atoms, 72 k-points, 6 steps): 15 s on 4 vCPUs (AMD EPYC).", "r²SCAN+U relaxation (96 atoms, 12 k-points, spin-polarised, 6 steps): 2.9 min on 16 vCPUs (AMD EPYC).", "r²SCAN+U single point with band energies, 4 runs: from 7 s (12 atoms, 300 k-points, bands at 49 k-points) to 7.6 min (96 atoms, 4×4×4 k-mesh, bands at 36 k-points, spin-polarised) on 16 vCPUs (AMD EPYC), summing to 15 min.", "The learned potential PET-OMat, relaxations of the shaken end members, with the choice of their supercell (96 atoms): 50 s on 4 vCPUs (AMD EPYC).", "icet and the learned potential PET-OMat, search for a special quasirandom structure, and its relaxation to start DFT from (96 atoms): 40 s on 4 vCPUs (AMD EPYC).", "HSE06 single point with band energies (96 atoms, 8 k-points, bands at 1 k-point, spin-polarised): 4.7 min on 32 vCPUs (AMD EPYC).", "Together these used 10 vCPU-hours.", "Of these, the runs added for a random alloy's supercell (methods run: r²SCAN+U, a learned potential, HSE06) used 9.7 vCPU-hours.", "A calculation may also rest on runs that weren't added for it.", "Its runs, timed or not, include those on its pure end members."]}}